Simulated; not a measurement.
{"property": "core-level binding energies and their shifts (XPS)", "surface": "bare NiAl(110)", "species": "AlMe3 (trimethylaluminium), adsorbed whole. Its Al is bonded to 1 Al and 2 Ni of the surface; 1 of its C is bonded to 1 Al of the surface.", "structure_from": "r²SCAN+rVV10 in our DFT code relaxed it, after a search with a learned potential. It's the lowest structure found in which the adsorbate stays whole, and its reactions, which may lead lower, weren't searched for. In that functional it lies at -1.06 eV from the clean slab and the free adsorbate.", "series": ["Core levels after adsorption of the methylaluminium chlorides on bare NiAl(110), changing the number of Cl", "Core levels after adsorption of compounds of Al on bare NiAl(110), changing the ligands", "Core levels after adsorption of the compounds MMe3 on bare NiAl(110), changing the central atom M", "Core levels after adsorption of AlMe3 on bare silicides and aluminides, changing the compound"], "slab": "The slab was cut from the bulk crystal, with 4 atomic layers. The lowest 2 are held at the bulk's places. Here its cell has 32 Ni, 33 Al, 3 C and 9 H in all, on 0.92 nm², which makes 1.08 of the added species per nm².", "definition": "A binding energy is the energy that takes one electron out of that atom's core shell, with the other electrons relaxed and the nuclei held, as in the main line of an X-ray photoelectron spectrum (XPS). It counts from the Fermi level. For a shift from a gas, the clean face's work function is added. A shift is this line less the other, so that a positive one is a higher binding energy. Its initial-state part is the change in the depth of the shell's Kohn–Sham level without a hole, and its final-state part is the rest, which is negative where the hole is better screened. Satellites, multiplets and vibrations are left out.", "method": "Plane-wave PAW DFT in VASP 6.6.1, in r²SCAN, RPBE and PBEsol, all on that one structure, with a cutoff of 450 eV, real-space projectors, Gaussian smearing of 0.15 eV, a Γ-centred 3×3 mesh, and the Coulomb kernel cut off across the vacuum. The PAW files are Ni, Al_GW, C and H. Each energy is the difference of two self-consistent total energies, with and without the hole (ΔSCF). The hole is spherical and has no spin, and the rest of the core is frozen. The runs have no spin. The electron goes to the Fermi level. Our own classical correction, for a charge and its mirror image with the calculated dipole, takes out the repulsion of the hole's periodic images. Charges are Bader's, from critic2, and count the hole's own. They're only a rough guide to a shift, since a hole makes its atom's basin swell, and the border between two atoms of one element moves easily. So a species' gain of Bader electrons overstates what the hole draws from the slab, most of all where its atom is bonded to the surface. A bond here is a distance within about 0.4 Å of the sum of two covalent radii.", "scale": "The calculation gives only differences, so each functional is made to match one measured line of each element, which no shift depends on: Al 2p3/2 at 72.7 eV from the Fermi level in aluminium (as given by Preobrajenski et al., 2021); C 1s at 290.84 eV in CH4 gas (as given by Wang and Chong, 2025); Ni 2p3/2 at 852.8 eV from the Fermi level in NiAl (as given by Hsu et al., 1988).", "known_errors": "Our lab check was on faces of metals, clean and with atoms or small molecules. r²SCAN missed 19 measured shifts of the substrate's own top atoms by 0.07 eV on average, or 20% of their mean size (RPBE by 0.06 eV and PBEsol by 0.06 eV), and by 0.1 at most, and had the right sign in 15 of the 15 of 0.2 eV or more. It missed 34 binding energies by 0.20 eV on average, or 0.05% (RPBE by 0.26 eV and PBEsol by 0.27 eV), and by 0.7 at most. In a change of those from one species or surface to another it missed by 0.29 eV, or 23% of the changes' mean size. That met our own marks. It had no case like this one, with such a species on this sort of substrate, so these values' errors may be larger. The scale of Al is set in a metallic crystal, and carries over to other materials less well. On such scales r²SCAN's binding energies of gases were off from measurements by -0.1 to +0.1 eV for Sn, -1.2 to -0.3 eV for Ti, -1.1 to -0.3 eV for Cr, +0.3 to +0.4 eV for Fe and +0.2 to +0.9 eV for Co (at most 0.3%), and no other element was tested. A distance between such a line and another element's has that error too, and shifts between like compounds should be surer. On the molecules by which we chose the PAW files, r²SCAN's shifts differed on average from those of all-electron PySCF, whose whole core relaxes, by 0.15 eV for Al (6%; 6 molecules; 0.09 eV in the final-state part alone), 0.05 eV for C (1%; 10 molecules; 0.03 eV in the final-state part alone) and 0.08 eV for Ni (8%; 3 molecules; 0.23 eV in the final-state part alone). In tests on Al, Cu or Ru, a line moved by 0.02 eV on average and 0.07 at most with the holes twice as far apart, at the same coverage (6 holes, in PBEsol); by 0.01 eV on average and 0.02 at most with a finer k-mesh (6 holes, in PBEsol); by 0.04 eV on average and 0.14 at most with a cutoff of 600 eV and exact projectors (6 holes, in r²SCAN). At the top of a tall species the holes' distance moved one by 0.11 eV. No thicker slab of a metal was tested. No shift of a surface species from a free molecule was checked against measurements, and such a one also has the error of the face's vacuum level. The lines are for this coverage, and include the field of the species in the other cells. In three PBEsol tests outside metals, a quarter of the coverage moved a line by 0.14 to 0.37 eV, or 14 to 27% of the species' change to the vacuum level. A line also depends on its structure: bonds 0.02 Å shorter moved one molecule's Hf 4f by 0.22 eV.", "substrate": {"about": "Its own lines are of a hole in a supercell of 128 atoms of the bulk crystal, at the slab's calculated lattice. The scales' crystals have lattices of their own, so even a pure metal's line can differ a little from the one that sets its scale.", "binding_energy_eV": {"Ni 2p3/2": {"r²SCAN": 852.87, "RPBE": 852.87, "PBEsol": 852.87}, "Al 2p3/2": {"r²SCAN": 72.42, "RPBE": 72.48, "PBEsol": 72.46}}, "clean_face's_work_function_eV": {"r²SCAN": 4.83, "RPBE": 4.62, "PBEsol": 4.81}, "work_function_with_the_species_in_r²SCAN_eV": 4.69}, "lines": [{"line": "Al 2p3/2", "atom": "Al1", "which_is": "Al in AlMe3, bonded to 3 C, and to 2 Ni and Al of the surface", "atoms_like_it_with_itself": 1, "bond_lengths_ang": {"C": [1.98, 1.98, 2.19], "surface Ni": [2.61, 2.82], "surface Al": [2.7]}, "height_over_the_clean_face's_outermost_heavy_atom_ang": 2.2, "binding_energy_eV": {"r²SCAN": 72.35, "RPBE": 72.41, "PBEsol": 72.37}, "shifts": [{"from": "the substrate's own line", "eV": {"r²SCAN": -0.07, "RPBE": -0.06, "PBEsol": -0.09}, "initial-state_part_in_r²SCAN_eV": -0.68, "final-state_part_in_r²SCAN_eV": 0.61}, {"from": "free AlMe3's Al bonded to 3 C", "eV": {"r²SCAN": -2.17, "RPBE": -2.25, "PBEsol": -2.14}, "initial-state_part_in_r²SCAN_eV": 0.63, "final-state_part_in_r²SCAN_eV": -2.8}], "in_r²SCAN": {"bader_charge_without_and_with_the_hole_e": [2.14, 1.55], "species'_gain_of_bader_electrons_with_the_hole": 1.13, "correction_for_the_hole's_images_already_included_eV": -0.04}}, {"line": "C 1s", "atom": "C2", "which_is": "C in AlMe3, bonded to 3 H and Al, and to Al of the surface", "atoms_like_it_with_itself": 1, "bond_lengths_ang": {"H": [1.09, 1.09, 1.1], "Al": [2.19], "surface Al": [2.18]}, "height_over_the_clean_face's_outermost_heavy_atom_ang": 2.5, "binding_energy_eV": {"r²SCAN": 283.36, "RPBE": 283.44, "PBEsol": 283.49}, "shifts": [{"from": "free AlMe3's C bonded to 3 H and Al", "eV": {"r²SCAN": -1.27, "RPBE": -1.39, "PBEsol": -1.25}, "initial-state_part_in_r²SCAN_eV": 1.45, "final-state_part_in_r²SCAN_eV": -2.72}], "in_r²SCAN": {"bader_charge_without_and_with_the_hole_e": [-0.92, -1.46], "species'_gain_of_bader_electrons_with_the_hole": 0.44, "correction_for_the_hole's_images_already_included_eV": -0.04}}, {"line": "C 1s", "atom": "C3", "which_is": "C in AlMe3, bonded to 3 H and Al", "atoms_like_it_with_itself": 2, "bond_lengths_ang": {"H": [1.09, 1.09, 1.1], "Al": [1.98]}, "height_over_the_clean_face's_outermost_heavy_atom_ang": 3.2, "binding_energy_eV": {"r²SCAN": 282.73, "RPBE": 282.85, "PBEsol": 282.88}, "shifts": [{"from": "free AlMe3's C bonded to 3 H and Al", "eV": {"r²SCAN": -1.89, "RPBE": -1.98, "PBEsol": -1.85}, "initial-state_part_in_r²SCAN_eV": 0.3, "final-state_part_in_r²SCAN_eV": -2.19}], "in_r²SCAN": {"bader_charge_without_and_with_the_hole_e": [-0.71, -1.34], "species'_gain_of_bader_electrons_with_the_hole": 0.44, "correction_for_the_hole's_images_already_included_eV": -0.13}}, {"line": "Al 2p3/2", "atom": "Al4", "which_is": "surface Al bonded to 6 Ni and 2 Al, and to C and Al of the species", "atoms_like_it_with_itself": 1, "bond_lengths_ang": {"Ni": [2.49, 2.5, 2.53, 2.53, 2.74, 2.74], "Al": [2.88, 2.89], "species C": [2.18], "species Al": [2.7]}, "height_over_the_clean_face's_outermost_heavy_atom_ang": 0.3, "binding_energy_eV": {"r²SCAN": 72.69, "RPBE": 72.74, "PBEsol": 72.73}, "shifts": [{"from": "the substrate's own line", "eV": {"r²SCAN": 0.27, "RPBE": 0.26, "PBEsol": 0.27}, "initial-state_part_in_r²SCAN_eV": 0.33, "final-state_part_in_r²SCAN_eV": -0.06}], "in_r²SCAN": {"bader_charge_without_and_with_the_hole_e": [1.77, 0.25], "correction_for_the_hole's_images_already_included_eV": 0.0}}, {"line": "Ni 2p3/2", "atom": "Ni5", "which_is": "surface Ni bonded to 6 Al and 4 Ni, and to Al of the species", "atoms_like_it_with_itself": 2, "bond_lengths_ang": {"Al": [2.38, 2.43, 2.48, 2.51, 2.52, 2.53], "Ni": [2.71, 2.79, 2.81, 2.93], "species Al": [2.82]}, "height_over_the_clean_face's_outermost_heavy_atom_ang": -0.2, "binding_energy_eV": {"r²SCAN": 852.58, "RPBE": 852.57, "PBEsol": 852.56}, "shifts": [{"from": "the substrate's own line", "eV": {"r²SCAN": -0.29, "RPBE": -0.3, "PBEsol": -0.31}, "initial-state_part_in_r²SCAN_eV": -0.28, "final-state_part_in_r²SCAN_eV": -0.01}], "in_r²SCAN": {"bader_charge_without_and_with_the_hole_e": [-1.61, -0.79], "range_of_the_like_atoms'_initial-state_shifts_from_this_one_eV": [0.0, 0.13], "correction_for_the_hole's_images_already_included_eV": 0.0}}], "agreement_of_the_functionals": {"shifts_whose_sign_they_agree_on": 5, "shifts_whose_sign_they_disagree_on": 0, "other_shifts_within_0.1_eV_of_zero_in_one_or_more": 1, "their_mean_span": "0.07 eV, or 7% of the shifts' mean size"}, "clean_face's_top_atoms'_binding_energies_in_r²SCAN_eV": ["Al bonded to 6 Ni and 4 Al, 0.0 Å deep: 72.25", "Ni bonded to 6 Al and 4 Ni, 0.2 Å deep: 852.50", "Al bonded to 8 Ni and 6 Al, 2.1 Å deep: 72.27", "Ni bonded to 8 Al and 6 Ni, 2.1 Å deep: 852.83"], "structure": {"about": "In Å, with z along the outward normal. The atoms with lines are numbered, and the rest of the species and the slab's nearest atoms follow.", "cell_ang": [[11.43, 0.0, 0.0], [-5.715, 8.082, 0.0], [0.0, 0.0, 21.0]], "atoms": ["Al1 0.00 0.00 0.00", "C2 0.22 -2.16 0.28", "C3 -1.68 0.31 1.00", "Al4 0.20 -1.92 -1.89", "Ni5 1.56 0.17 -2.33", "H 0.51 -1.66 1.22", "H 1.00 -2.91 0.16", "H -0.72 -2.68 0.48", "H -1.48 0.06 2.05", "H -2.54 -0.27 0.66", "H -1.97 1.37 0.97", "C 1.57 0.81 0.91", "H 1.57 1.90 0.82", "H 1.47 0.58 1.98", "H 2.54 0.45 0.58", "Al 0.21 0.16 -4.28", "Al 3.05 0.15 -4.25", "Al 0.20 2.22 -2.20", "Ni -1.25 -3.89 -2.39", "Ni 1.66 -3.89 -2.39", "Al 3.06 2.18 -2.19", "Al 3.08 -1.85 -2.20", "Ni -1.15 0.17 -2.34", "Ni -1.19 -1.86 -4.25", "Ni 1.59 -1.87 -4.24", "Ni 1.63 2.18 -4.29", "Al -2.66 -1.84 -2.21", "Ni 4.49 0.17 -2.37", "Al 0.20 -3.90 -4.27", "Al 3.06 -5.91 -2.18", "Ni -4.10 0.16 -2.37"]}, "run_times": ["the ground state of a slab in VASP, in PBEsol and then RPBE and then r²SCAN (77 atoms): 843 s on 16 vCPUs (AMD EPYC).", "a core hole of a slab in VASP, in PBEsol and then RPBE and then r²SCAN, 5 runs (77 atoms): 940 to 1,327 s each on 16 vCPUs (AMD EPYC)."]}